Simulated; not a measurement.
{"formula": "Ga2O3", "space_group": "C2/m", "property": "a first look at the mean thermal expansion and, from orthorhombic up, each axis's", "method": {"name": "quasi-harmonic phonons in a learned potential, starting from the crystal as relaxed in r²SCAN", "program": "the learned potential PET-OMat", "settings": {"potential": "PET-OMat"}, "run_in": "PET-OMat", "by_quantity": ["bulk modulus: PET-OMat, Reuss's bound at 300 K, on a structure that the potential relaxed and DFT didn't", "Grüneisen parameter: PET-OMat, quasi-harmonic to first order, on a structure that the potential relaxed and DFT didn't, at 300 K", "heat capacity: PET-OMat, quasi-harmonic to first order, at constant pressure, on a structure that the potential relaxed and DFT didn't, at 300 K", "linear thermal expansion: PET-OMat, quasi-harmonic to first order, on a structure that the potential relaxed and DFT didn't, at 300 K; a mean over directions", "mean linear thermal expansion: PET-OMat, quasi-harmonic to first order, on a structure that the potential relaxed and DFT didn't; a mean over directions"], "in_general": "The potential, not DFT, relaxes the crystal, whose phonons are calculated with it pulled and pushed. Grüneisen's relation gives the expansion, at the volume of 0 K. A potential's phonons can change erratically with strain. Which axis expands most is often wrong. The potential gives the forces and stresses. Our own scripts relax the crystal and take its compliance and force constants by finite differences, phonopy interpolates those, and the scripts sum over the modes.", "caveats": ["This first-order formula was chosen here over the full quasi-harmonic one because it matched measured expansions better, and this crystal may have been among those compared."]}, "values": {"mean_linear_thermal_expansion_at_300_K_by_a_learned_potential_in_10⁻⁶/K": 7.0, "mean_linear_thermal_expansion_from_300_to_1000_K_by_a_learned_potential_in_10⁻⁶/K": 8.6, "mean_Grüneisen_parameter_at_300_K_by_a_learned_potential": 1.09, "thermal_pressure_coefficient_at_300_K_by_a_learned_potential_in_MPa/K": 3.1, "Reuss_bulk_modulus_at_300_K_by_a_learned_potential_in_GPa": "146.5 (and 153.4 at 0 K without vibrations)", "heat_capacity_at_constant_pressure_at_300_K_by_a_learned_potential_in_J/(K·mol_of_atoms)": 19.1, "thermal_expansion_along_a_at_300_K_by_a_learned_potential_in_10⁻⁶/K": null, "thermal_expansion_along_b_at_300_K_by_a_learned_potential_in_10⁻⁶/K": null, "thermal_expansion_along_c_at_300_K_by_a_learned_potential_in_10⁻⁶/K": null}, "structure": {"cell": {"a": 12.257, "b": 3.039, "c": 5.808, "beta": 103.8}, "sites": [["Ga", "4i", 0.0905, 0, 0.2948], ["Ga", "4i", 0.3413, 0, 0.1855], ["O", "4i", 0.1642, 0, 0.6091], ["O", "4i", 0.1733, 0, 0.0635], ["O", "4i", 0.4963, 0, 0.7562]], "relaxed_in": "r²SCAN", "starting_structure": "a measured one from the Crystallography Open Database"}, "notes_on_the_results": {"notes": ["Thermal expansion, quasi-harmonic to first order, in the learned potential PET-OMat, which learned PBE. The potential itself relaxed the crystal, to 11.00 Å³ per atom, and every value here is for that structure, which DFT didn't relax. The phonons are on a dense mesh, with the crystal pulled and pushed a little. This tool gives the axes only where the symmetry is clearly orthorhombic or higher. It leaves out electrons, spins, defects, melting and other changes of phase, and any anharmonicity beyond the modes' shift with strain.", "At 300 K the mean linear coefficient is 7.0 × 10⁻⁶/K. The mean coefficient is 2.2 at 100 K, 5.2 at 200 K, 7.9 at 400 K, 8.4 at 500 K, 8.9 at 700 K, 9.2 at 1000 K and 9.4 at 1300 K, and averages 8.6 from 300 to 1000 K. The modes and the stiffness are kept as at 0 K, so a real crystal's coefficient usually rises further when hot.", "At 300 K the coefficient is the mean Grüneisen parameter, 1.09, times the heat capacity, 2.85 J/(K cm³), over three times the bulk modulus, 148.5 GPa by Reuss's bound, all at the volume that zero-point motion gives at 0 K. The first two multiply to the thermal pressure coefficient, by which the pressure rises at fixed volume: 3.10 MPa/K.", "The lowest third of the modes, at 160 cm⁻¹ on average and with 77% of their kinetic energy on Ga, have a Grüneisen parameter of 0.75, and add 2.0 × 10⁻⁶/K to the mean coefficient. For the middle third (332 cm⁻¹, 65% on O) those are 1.28 and 2.9, and for the highest (599 cm⁻¹, 92% on O) 1.39 and 2.1.", "Zero-point motion changes the static crystal's volume by +0.82%, and warming to 300 K by a further +0.32%. That takes the bulk modulus from the static crystal's 153.4 GPa to 146.5. The heat capacity at 300 K is 19.0 J/(K·mol of atoms) at constant volume, and 19.1 at constant pressure."]}, "run_times": {"this_calculation": ["The learned potential PET-OMat, relaxation (10 atoms): 10 s on 4 vCPUs (Intel Xeon).", "The learned potential PET-OMat, relaxation, and quasi-harmonic phonons in supercells (10-atom unit cell): 77 s on 4 vCPUs (AMD EPYC).", "Together these used 5.8 vCPU-minutes."]}}